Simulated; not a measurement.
{"formula": "HfTiS6", "space_group": "Pm", "property": "orbital make-up of the electronic states", "method": {"name": "r²SCAN+rVV10, with Löwdin's projections of the states", "program": "our DFT code", "known_error": "In our tests on 61 crystals, our DFT code and VASP agreed within 0.05 eV on a centre and 1 point on a share nine times in ten, but another choice of orbitals often changes a share by 10 to 60% of itself, and typically moves a centre by 0.1 eV, or by 0.3 for an early metal's d and 0.7 for a metal's p."}, "notes": ["Our DFT code projects the states on free atoms' orbitals, made orthogonal by Löwdin's method, and our own script averages over energy, so counts and shares are approximate.", "A shell's centre is the mean energy of the middle 80% of its filled states, over all its element's atoms, and its marks are the means around their 10% and 90% points. Its count includes its share of the bonds, so a formally empty shell has one too.", "Energies are from the valence-band top, and states are counted down to −17 eV. A shell may have gaps between its marks, so its centre is a mean and needn't be a level. Weight in a distant band can pull a mark far out, and the centre too.", "The shares of the highest filled and the lowest empty state are means over any states that are degenerate with them. Those within 0.3 eV can differ, since a flatter band nearby can outweigh that state.", "The rest of the states lies in shells that aren't named, such as most elements' outer s, or in no orbital, as between the atoms. Most metals' empty p shells aren't projected on, so their neighbours' counts and shares take in part of that weight.", "These states are calculated without spin–orbit coupling, which would split Hf 5d."], "caution": "The crystal's structure or ground state is in some doubt; see the notes after the results.", "values": {"filled_shells": {"Hf 5d": {"electrons_per_atom": 2.8, "centre_eV": null, "lower_mark_eV": null, "upper_mark_eV": -0.9}, "Ti 3d": {"electrons_per_atom": 2.7, "centre_eV": -2.46, "lower_mark_eV": -7.6, "upper_mark_eV": -0.7}, "S 3p": {"electrons_per_atom": 4.4, "centre_eV": -3.14, "lower_mark_eV": -6.2, "upper_mark_eV": -0.9}}, "shares_within_0.3_eV_of_the_valence_band_top_percent": {"S 3p": 78, "Ti 3d": 12, "Hf 5d": 9, "the rest": 2}, "shares_within_0.3_eV_of_the_conduction_band_bottom_percent": {"Ti 3d": 75, "S 3p": 12, "Hf 5d": 5, "the rest": 8}, "shares_of_the_highest_filled_state_percent": {"S 3p": 77, "Ti 3d": 16, "Hf 5d": 6, "the rest": 1}, "shares_of_the_lowest_empty_state_percent": {"Ti 3d": 68, "Hf 5d": 13, "S 3p": 9, "the rest": 10}}, "structure": {"cell": {"a": 5.057, "b": 3.504, "c": 8.9, "beta": 97.42}, "sites": [["Hf", "1a", 0, 0, 0], ["Ti", "1b", 0.4307, 0.5, 0.693], ["S", "1a", 0.1906, 0, 0.5274], ["S", "1a", 0.4762, 0, 0.8937], ["S", "1a", 0.5918, 0, 0.525], ["S", "1b", 0.2493, 0.5, 0.1775], ["S", "1b", 0.8384, 0.5, 0.1812], ["S", "1b", 0.952, 0.5, 0.7899]], "relaxed_in": "r²SCAN+rVV10", "starting_structure": "a calculated one from the Open Quantum Materials Database"}, "ground_state": {"method": "r²SCAN+rVV10", "program": "our DFT code", "energy_above_hull_meV_per_atom": 11, "magnetic_order": "none"}, "notes_on_the_results": {"notes": ["Part of Hf 5d lies far down, among the s bands, which pull its lower mark down to −12.2 eV, and can pull its centre too, which comes out at −3.87 eV, so neither is given as a value.", "The remaining notes are on the crystal's structure and ground state.", "At its size, the gap in r²SCAN+rVV10 is typically 20 to 40% too narrow, by our tests, and can be under half the real one."]}, "run_times": {"this_property": ["Our DFT code, r²SCAN+rVV10 single point with density of states (8 atoms, 192 k-points, 1,232-point k-mesh for the density of states): 28 s on 16 vCPUs (AMD EPYC)."]}}